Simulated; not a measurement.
{"material": "amorphous Zr₆₇Si₃₃ oxide", "family": "amorphous high-κ oxides", "design": {"base": "Zr", "second": "Si", "second_percent": 33, "third": null, "third_percent": 0, "fourth": null, "fourth_percent": 0, "nitrogen": 0}, "nominal_atomic_percent": {"O": 66.67, "Si": 11.0, "Zr": 22.33}, "method": "One cell of this glass, which learned potentials quenched from the melt and DFT then relaxed. One cell's values scatter about the glass's. Springs kept the hot anions from pairing. So fast a quench leaves more disorder than a real glass has, and the composition may really crystallise or unmix. VASP then calculated the cells in r²SCAN+rVV10 at one k-point, without spin. A cell counts as relaxed if no force is over 0.15 eV/Å. A learned potential proposes how the ions follow a strain or a field, and directions in which it slides are pinned. That can leave one cell's modulus a fifth too high. The moduli are Voigt's averages, an upper bound. Neighbours are counted within 1.32 times the cation's usual distance to its three nearest anions, and their means are over the cations. The mean bond length averages each kind of bond's median. The formation energy is from the elements' crystals and molecules, whose runs had their own cutoff and k-meshes, with no correction. The electrons' responses are plain r²SCAN's. The spectrum is of independent electrons on a finer mesh, with the empty bands raised by HSE06's shift. Tauc's line is fitted where α is 30,000 to 200,000 per cm, and no gap is given where it ends well below the cells' lowest transitions. The index is at 633 nm, from ε∞ in a finite field, with that spectrum's dispersion.", "check_against_measurements": {"summary": "Against measurements on dense films and bulk glasses of oxides and oxynitrides, this method's mean error, and its root-mean-square error in a change, were: density 1% low and 5% (45 cases); Young's modulus 18% low and 21% (29 cases); index 1% high and 3% (34 cases); dielectric constant κ 3% low and 37% (76 cases); Tauc gap 13% low and 23% (31 cases, and 1 with no value). Over amorphous materials of all sorts, they were 1% high and 2% for 50 bond lengths, and 1% high and 13% for 53 coordination numbers. No formation energy or thermal conductivity was compared.", "properties": {"density": {"bar": "met", "least_change_taken_as_resolved": "12%"}, "Young's modulus": {"bar": "missed, with an error in a change of 21% (23% among films), against a bar of 11% and 64% for predicting no change", "least_change_taken_as_resolved": "26%"}, "refractive index": {"bar": "missed, with an error in a change of 4.1% among films, against a bar of 3.5% and 19% for predicting no change", "least_change_taken_as_resolved": "7%"}, "dielectric constant κ": {"bar": "missed, with an error in a change of 37% (45% among films), against a bar of 15% and 90% for predicting no change", "least_change_taken_as_resolved": "57%"}, "Tauc gap": {"bar": "missed, with an error in a change of 23%, against a bar of 9% and 39% for predicting no change", "least_change_taken_as_resolved": "26%"}, "mean bond length": {"bar": "missed, with an error in a change of 2.7% among films, against a bar of 2% and 22% for predicting no change", "least_change_taken_as_resolved": "4%"}, "mean coordination number": {"bar": "missed, with an error in a change of 13% (15% among films), against a bar of 10% and 69% for predicting no change", "least_change_taken_as_resolved": "17%"}}}, "known_limit": "In the comparison with measurements, five of nine films with much La or Zr had a calculated κ of 1.6 to 1.8 times the measured one, though two of LaLuO₃ had a third too little. So a rise in κ that comes from adding either may not be real.", "atoms_in_the_cell": {"O": 68, "Si": 11, "Zr": 23}, "density_g_per_cm3": 4.496, "youngs_modulus_gpa": 117.212, "mean_coordination": 5.529, "mean_bond_length_angstrom": 2.009, "formation_energy_ev_per_atom": -3.395, "bulk_modulus_gpa": 93.101, "shear_modulus_gpa": 45.425, "failures": [], "structure_from_the_learned_potential": {"cubic_cell_side_angstrom": 10.895, "positions_angstrom": {"O": [[6.472, 2.433, 8.605], [4.191, 3.099, 1.838], [6.577, 2.062, 0.732], [5.971, 2.026, 3.558], [7.47, 9.221, 6.258], [9.835, 10.521, 6.873], [6.635, 10.296, 0.428], [5.281, 7.223, 2.57], [0.923, 5.587, 8.832], [2.721, 4.841, 6.78], [9.515, 5.222, 8.258], [8.321, 6.317, 10.489], [7.424, 8.133, 1.297], [8.807, 5.746, 1.896], [2.244, 5.048, 1.978], [3.767, 9.147, 9.303], [8.417, 2.094, 7.007], [0.68, 6.69, 2.976], [1.403, 4.739, 4.596], [4.678, 4.084, 8.498], [3.341, 6.8, 4.341], [4.07, 1.79, 9.779], [10.886, 8.862, 1.879], [10.536, 8.002, 8.358], [3.07, 8.851, 1.553], [2.404, 7.35, 7.591], [2.184, 0.308, 2.843], [1.987, 0.427, 9.501], [2.909, 1.859, 7.254], [0.023, 3.36, 6.971], [5.792, 10.411, 3.017], [3.497, 4.387, 10.719], [8.022, 7.132, 7.382], [9.361, 2.939, 4.782], [10.866, 6.65, 0.277], [8.82, 10.516, 2.055], [10.738, 4.103, 2.583], [5.592, 8.325, 4.927], [7.9, 0.412, 4.434], [0.906, 1.435, 5.253], [10.023, 4.271, 0.005], [7.857, 0.037, 8.682], [10.664, 10.334, 4.237], [1.282, 9.118, 10.618], [1.908, 10.17, 6.946], [6.227, 5.02, 10.641], [3.438, 2.827, 4.357], [1.334, 8.445, 4.96], [8.358, 5.269, 5.014], [6.691, 4.593, 2.73], [10.296, 2.038, 9.981], [3.947, 10.848, 4.809], [10.858, 6.311, 6.35], [7.331, 8.432, 9.432], [5.725, 5.858, 4.829], [5.662, 3.322, 6.029], [4.16, 0.21, 1.177], [8.706, 7.828, 4.232], [6.154, 0.669, 6.759], [8.819, 2.381, 2.15], [5.316, 7.666, 0.07], [0.154, 0.388, 0.989], [9.255, 9.505, 10.676], [1.706, 2.629, 1.008], [2.868, 6.9, 10.287], [4.903, 6.694, 8.655], [1.944, 3.21, 9.077], [7.09, 4.725, 7.597]], "Si": [[7.26, 1.211, 7.803], [4.875, 7.083, 4.145], [4.233, 7.695, 9.769], [1.02, 5.1, 3.083], [2.86, 3.756, 1.16], [9.576, 5.76, 0.443], [10.021, 10.036, 1.128], [2.752, 1.74, 8.867], [5.885, 3.619, 7.576], [10.663, 6.418, 7.964], [7.665, 9.103, 10.891]], "Zr": [[5.317, 3.088, 10.581], [7.268, 0.88, 2.167], [8.997, 4.046, 6.487], [1.949, 6.558, 5.792], [9.663, 0.875, 5.353], [5.143, 9.22, 1.476], [10.541, 2.442, 0.998], [8.701, 9.25, 7.883], [1.851, 10.501, 4.995], [7.386, 7.187, 5.49], [6.203, 10.427, 5.168], [1.569, 7.528, 0.984], [6.738, 6.179, 1.333], [10.874, 3.624, 8.993], [10.534, 8.394, 3.844], [8.694, 4.121, 3.257], [3.002, 5.284, 8.765], [1.833, 9.144, 8.549], [6.994, 6.335, 8.973], [2.0, 3.023, 5.9], [2.213, 10.707, 0.725], [5.25, 3.768, 4.144], [4.031, 1.066, 3.091]]}}, "structure_relaxed_by_dft": {"cubic_cell_side_angstrom": 10.888, "positions_angstrom": {"O": [[6.49, 2.454, 8.617], [4.193, 3.086, 1.817], [6.591, 2.061, 0.739], [5.97, 2.029, 3.554], [7.435, 9.215, 6.282], [9.834, 10.494, 6.861], [6.628, 10.283, 0.439], [5.294, 7.228, 2.579], [0.927, 5.575, 8.831], [2.72, 4.843, 6.773], [9.511, 5.204, 8.269], [8.317, 6.295, 10.475], [7.441, 8.12, 1.3], [8.807, 5.735, 1.888], [2.242, 5.029, 1.979], [3.767, 9.148, 9.312], [8.422, 2.091, 7.016], [0.671, 6.684, 2.961], [1.386, 4.746, 4.6], [4.674, 4.084, 8.479], [3.33, 6.775, 4.319], [4.084, 1.786, 9.755], [0.006, 8.857, 1.875], [10.539, 7.996, 8.372], [3.072, 8.856, 1.549], [2.404, 7.349, 7.594], [2.181, 0.325, 2.836], [1.986, 0.429, 9.484], [2.927, 1.846, 7.224], [0.032, 3.375, 6.944], [5.775, 10.41, 3.025], [3.481, 4.379, 10.696], [8.056, 7.127, 7.386], [9.324, 2.931, 4.78], [10.861, 6.667, 0.258], [8.826, 10.495, 2.059], [10.728, 4.09, 2.591], [5.568, 8.321, 4.937], [7.882, 0.402, 4.446], [0.899, 1.437, 5.254], [10.055, 4.272, 0.01], [7.861, 0.036, 8.699], [10.658, 10.338, 4.223], [1.282, 9.127, 10.621], [1.901, 10.16, 6.941], [6.219, 5.016, 10.629], [3.426, 2.845, 4.338], [1.336, 8.438, 4.94], [8.352, 5.268, 5.003], [6.679, 4.598, 2.724], [10.255, 2.028, 9.968], [3.937, 10.855, 4.81], [10.85, 6.315, 6.356], [7.31, 8.419, 9.43], [5.723, 5.855, 4.833], [5.675, 3.312, 6.021], [4.163, 0.229, 1.165], [8.691, 7.839, 4.241], [6.146, 0.68, 6.78], [8.816, 2.371, 2.153], [5.31, 7.648, 0.089], [0.155, 0.392, 0.984], [9.254, 9.489, 10.663], [1.709, 2.604, 0.996], [2.865, 6.901, 10.286], [4.899, 6.69, 8.654], [1.941, 3.193, 9.056], [7.089, 4.734, 7.575]], "Si": [[7.264, 1.214, 7.82], [4.867, 7.076, 4.147], [4.234, 7.691, 9.772], [1.014, 5.097, 3.081], [2.855, 3.744, 1.148], [9.582, 5.76, 0.436], [10.025, 10.025, 1.121], [2.763, 1.733, 8.838], [5.887, 3.62, 7.568], [10.654, 6.408, 7.975], [7.661, 9.092, 10.885]], "Zr": [[5.325, 3.083, 10.576], [7.275, 0.872, 2.169], [8.984, 4.049, 6.477], [1.944, 6.559, 5.793], [9.653, 0.874, 5.349], [5.134, 9.222, 1.485], [10.527, 2.437, 0.997], [8.699, 9.246, 7.891], [1.854, 10.495, 4.997], [7.378, 7.193, 5.501], [6.168, 10.428, 5.186], [1.574, 7.523, 0.991], [6.731, 6.179, 1.329], [10.865, 3.599, 8.976], [10.518, 8.398, 3.836], [8.674, 4.119, 3.252], [3.004, 5.282, 8.761], [1.826, 9.137, 8.554], [6.995, 6.331, 8.963], [1.991, 3.03, 5.892], [2.214, 10.729, 0.714], [5.246, 3.771, 4.144], [4.03, 1.077, 3.077]]}}, "run_times": ["melt and quench on the learned potential PET-MAD-S 1.6 (with VASP's single points, to correct its pressure), 6 runs (99 to 102 atoms): 6,034 to 7,211 s each on 4 vCPUs (AMD EPYC).", "r²SCAN+rVV10 relaxation in VASP, 6 runs (99 to 102 atoms): 257 to 780 s each on 16 vCPUs (AMD EPYC, Intel Xeon).", "r²SCAN response to a field in VASP, 4 runs (99 to 102 atoms): 1,126 to 2,511 s each on 16 vCPUs (AMD EPYC, Intel Xeon).", "r²SCAN+rVV10 force constants in VASP, 4 runs (99 to 102 atoms): 441 to 670 s each on 16 vCPUs (AMD EPYC, Intel Xeon).", "r²SCAN+rVV10 elastic constants in VASP, 6 runs (99 to 102 atoms): 607 to 1,264 s each on 16 vCPUs (AMD EPYC, Intel Xeon).", "HSE06 levels in VASP, 4 runs (99 to 102 atoms): 183 to 306 s each on 16 vCPUs (AMD EPYC, Intel Xeon).", "r²SCAN optical spectrum in VASP, 4 runs (99 to 102 atoms): 431 to 819 s each on 16 vCPUs (AMD EPYC, Intel Xeon)."]}